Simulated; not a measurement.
{"material": "amorphous SiO₂/largely crystalline HfO₂ with an oxide layer of 75% Dy and 25% Al", "family": "dipole layers between amorphous silica and largely crystalline hafnia", "design": {"dopant": "Dy", "codopant": "Al", "share": 25}, "added_cations_1e14_per_cm2": {"Al": 1.81, "Dy": 5.44}, "method": "Learned potentials made this structure. NEP89 quenched the two films, and PET-MAD relaxed them, and then, with every mass set to 25 u, melted the middle of the stack at 5000 K, held it at 3200 K for 4.5 ps, cooled it to 1400 K in 9 ps and then to 100 K, and relaxed it. r²SCAN in our DFT code at 500 eV (PAW, Γ point, dipole correction) then relaxed it for up to 12 steps, towards 0.12 eV/Å. Atoms tagged 0 stayed where the potentials put them, and those tagged 2 moved as one body. The undoped stacks' and crystalline oxides' values were calculated beforehand in our DFT code, with the same PAW files. A threshold shift is the vacuum step of a blank, which is the same stack with a layer of HfO₂, less this stack's. The learned potential is poor for open 4f shells, so it melted Y in place of Dy, and only the DFT relaxation tells the two apart. There Dy is trivalent, with its 4f electrons held in the core, so their levels are left out of the gap.", "check_against_measurements": "This method missed its check: for six elements, differences between mean shifts were 0.32 V off, where 0.25 was allowed and predicting no change gives 0.44. That supports a large change's direction, and not its size. The other quantities are unchecked. Measured with Al alone, in other stacks: +40 mV for each 10¹⁴/cm² (Suarez-Segovia et al., IEEE Electron Device Letters), and +0.12 V for 0.56 nm of its oxide (Zheng et al., IEEE Transactions on Electron Devices, 2022). Measured with Dy alone, in other stacks: about −0.25 V from a 1 nm cap, of which an unknown share reached the interface (Van Elshocht et al., Journal of Vacuum Science and Technology B 27, 209, 2009).", "limits": "There is no silicon channel, gate metal or fixed charge, and the layer was put at the interface by hand. The potentials have no explicit long-range electrostatics. PET-MAD's energies favour large dipoles more than r²SCAN's do, so it probably exaggerates differences between layers. The slab's free faces can set its gap. The melt's height is fixed by an assumed volume for each oxide, which the added thickness mostly repeats.", "note": "This is one small glass. Its step scatters from glass to glass by 0.6 to 1.2 V, depending on the layer, so only the mean of many is a prediction. A state's shares are as our DFT code divides it among the atoms, and another division would give other shares.", "caution": "Some of these results are doubtful; see the notes after them.", "zero_of_the_shifts": "The blank only adds HfO₂ to HfO₂, which should shift nothing, yet its vacuum step lies 0.26 ± 0.05 V from that of the stack with no layer, for an unknown cause. So the zero of these shifts is unsure by about that much, and those from the blank were mostly more negative than the measured ones.", "threshold_shift_of_all_cells_V": {"mean": -0.287, "standard_error": 0.082, "cells": 128, "mean_from_the_stack_with_no_layer": -0.023}, "r2SCAN": {"vacuum_step_hafnia_less_silica_eV": -1.768, "slab_gap_eV": 4.172, "highest_filled_state_shares": {"O": 0.95, "Si": 0.0, "Hf": 0.02, "Dy": 0.01, "Al": 0.0}, "lowest_empty_state_shares": {"O": 0.38, "Si": 0.0, "Hf": 0.62, "Dy": 0.0, "Al": 0.0}, "threshold_shift_V": 0.151, "largest_force_left_eV_per_angstrom": 0.375, "dopants": {"Al": {"effective_coordination_number": 4.24, "oxygen_bond_angstrom": 1.776, "share_of_its_oxygens_on_Si": 0.0, "share_of_its_oxygens_on_Hf": 0.75}, "Dy": {"effective_coordination_number": 5.31, "oxygen_bond_angstrom": 2.283, "share_of_its_oxygens_on_Si": 0.7, "share_of_its_oxygens_on_Hf": 0.35}}, "Si_O_Si_bridges": 38, "oxygens_on_one_Si": 20, "O_O_bonds": 0}, "structure_from_the_learned_potentials": {"cell_angstrom": [10.5, 10.5, 29.0], "elements": "O O O O Si O Si O O O O O Si O O Si Si Si O Si Si O O O Si O Si O O Si O O O Si O O O O O Si Si O O Si O O O O O Si Si O O O O O O Si Si O Si O O O Si Si O O Si O O Si O O Hf Hf O O O O O O O O O Hf Hf O Hf O Hf Hf Hf Hf O O Hf O Hf O O O O O O O O Hf Hf O Hf Hf Hf O O O Hf O O O O O O Hf O Hf O O O O O O Hf Hf O O O Hf O O O O Hf Hf Dy O O O Dy O O O O O O Dy Dy Dy O Dy Al O O Al", "tags": "10110000110111101011100100001110110111110001000101110100000011100101001011211212112221121211122221221211121222221122222121121111121221211112221211111111111111111111", "positions_angstrom": [[5.252, 5.513, 9.855], [8.443, 6.073, 7.802], [3.427, 5.74, 12.778], [5.031, 10.01, 11.982], [9.724, 2.888, 8.283], [2.887, 0.908, 7.988], [4.263, 3.494, 6.955], [10.034, 6.24, 5.792], [1.009, 9.272, 9.909], [8.712, 2.471, 12.554], [4.219, 4.968, 6.288], [6.176, 5.677, 12.249], [3.633, 1.759, 9.146], [7.88, 5.65, 10.206], [9.149, 6.708, 12.926], [7.697, 0.242, 5.813], [2.828, 2.259, 11.887], [8.454, 5.959, 6.168], [7.133, 0.985, 11.263], [0.824, 5.387, 16.866], [2.26, 5.106, 11.879], [3.634, 6.554, 8.15], [2.22, 6.694, 5.986], [6.886, 3.49, 10.875], [1.938, 1.7, 6.901], [7.77, 4.581, 5.578], [6.352, 8.117, 6.072], [4.83, 7.526, 5.928], [2.621, 5.394, 10.317], [5.864, 0.138, 10.732], [9.577, 10.462, 13.345], [3.028, 2.708, 6.199], [8.911, 8.853, 8.997], [9.147, 5.711, 9.226], [8.655, 2.882, 7.096], [9.0, 2.204, 9.691], [3.028, 8.673, 16.422], [4.336, 2.514, 12.456], [2.581, 1.968, 10.322], [8.002, 2.314, 11.018], [7.491, 9.409, 8.456], [9.236, 10.458, 5.369], [0.541, 7.594, 7.887], [9.034, 1.391, 13.875], [6.641, 9.567, 5.34], [3.904, 3.24, 8.548], [10.012, 4.357, 8.918], [6.566, 9.547, 9.778], [6.643, 8.289, 7.655], [3.837, 6.35, 9.753], [6.5, 5.082, 10.793], [3.228, 8.966, 13.734], [7.672, 0.173, 7.447], [2.356, 0.865, 12.558], [0.144, 10.117, 7.654], [0.609, 8.67, 5.485], [5.844, 3.1, 6.784], [0.024, 8.908, 8.735], [0.727, 7.261, 6.286], [7.322, 1.73, 5.261], [10.321, 6.863, 11.794], [0.745, 8.672, 14.966], [3.829, 7.69, 10.713], [1.306, 0.767, 5.729], [0.179, 10.134, 6.024], [2.274, 9.193, 15.091], [0.671, 2.4, 7.702], [0.773, 5.642, 12.249], [3.73, 6.478, 6.553], [7.495, 7.1, 5.526], [4.926, 1.008, 9.722], [7.357, 3.101, 6.167], [7.443, 5.145, 19.359], [5.018, 3.801, 17.828], [7.442, 7.074, 23.311], [0.786, 3.549, 19.626], [0.113, 5.395, 15.448], [8.589, 1.824, 23.739], [5.823, 8.943, 16.318], [8.916, 3.576, 21.926], [7.387, 2.044, 19.435], [0.139, 8.778, 19.796], [3.339, 5.32, 23.737], [0.942, 3.571, 21.733], [0.902, 8.824, 23.692], [6.507, 0.3, 19.62], [6.786, 7.206, 15.448], [8.591, 8.822, 23.739], [6.254, 3.641, 19.561], [6.19, 3.576, 21.727], [9.392, 8.832, 17.85], [3.786, 5.547, 18.308], [4.22, 8.8, 17.981], [7.442, 3.574, 23.313], [3.345, 8.828, 23.736], [6.149, 8.826, 23.681], [4.781, 8.826, 22.206], [2.257, 5.019, 19.543], [10.033, 8.825, 22.217], [3.344, 1.825, 23.735], [5.09, 6.664, 14.662], [3.661, 3.574, 21.918], [8.135, 7.866, 18.972], [7.823, 0.94, 14.876], [2.454, 5.449, 16.836], [3.665, 7.075, 21.926], [7.485, 5.343, 15.059], [4.781, 1.826, 22.206], [7.444, 0.073, 23.312], [0.9, 1.826, 23.694], [10.032, 1.825, 22.218], [2.194, 3.573, 23.316], [0.99, 0.241, 19.592], [5.211, 0.283, 18.072], [8.914, 7.077, 21.921], [6.144, 5.325, 23.683], [2.194, 7.074, 23.317], [6.191, 7.073, 21.725], [0.943, 7.077, 21.732], [4.952, 5.336, 20.097], [3.664, 0.077, 21.919], [2.153, 1.984, 19.688], [7.878, 10.293, 18.051], [2.199, 0.074, 23.318], [10.027, 2.369, 14.736], [6.742, 0.154, 16.382], [3.049, 1.959, 17.356], [2.876, 10.128, 19.011], [4.898, 1.762, 20.073], [0.897, 5.329, 23.684], [5.378, 1.455, 15.764], [8.587, 5.327, 23.736], [4.778, 5.324, 22.208], [6.544, 6.908, 19.606], [6.148, 1.827, 23.68], [8.718, 8.396, 16.006], [10.314, 5.314, 20.152], [9.484, 8.586, 13.982], [5.441, 8.832, 19.908], [8.917, 0.074, 21.927], [0.943, 0.073, 21.737], [6.192, 0.074, 21.726], [1.137, 6.835, 19.632], [10.028, 5.328, 22.212], [9.261, 4.678, 14.07], [0.513, 3.874, 17.592], [0.396, 8.292, 12.286], [10.072, 6.689, 10.188], [4.13, 0.832, 13.933], [5.353, 6.912, 17.912], [2.98, 7.394, 18.934], [2.279, 0.345, 15.215], [0.283, 6.72, 17.778], [3.748, 3.288, 15.029], [7.219, 8.25, 13.854], [4.919, 4.605, 13.844], [1.065, 1.745, 16.327], [5.063, 7.702, 12.725], [10.209, 1.816, 20.101], [2.249, 9.347, 11.564], [3.608, 1.268, 18.892], [0.191, 0.102, 17.716], [1.95, 3.555, 12.233], [4.363, 2.713, 16.519]]}, "structure_after_r2SCAN": {"cell_angstrom": [10.5, 10.5, 29.0], "elements": "O O O O Si O Si O O O O O Si O O Si Si Si O Si Si O O O Si O Si O O Si O O O Si O O O O O Si Si O O Si O O O O O Si Si O O O O O O Si Si O Si O O O Si Si O O Si O O Si O O Hf Hf O O O O O O O O O Hf Hf O Hf O Hf Hf Hf Hf O O Hf O Hf O O O O O O O O Hf Hf O Hf Hf Hf O O O Hf O O O O O O Hf O Hf O O O O O O Hf Hf O O O Hf O O O O Hf Hf Dy O O O Dy O O O O O O Dy Dy Dy O Dy Al O O Al", "tags": "10110000110111101011100100001110110111110001000101110100000011100101001011211212112221121211122221221211121222221122222121121111121221211112221211111111111111111111", "positions_angstrom": [[5.359, 5.422, 9.682], [8.443, 6.073, 7.802], [3.238, 5.85, 12.807], [5.075, 9.881, 11.94], [9.724, 2.888, 8.283], [2.887, 0.908, 7.988], [4.263, 3.494, 6.955], [10.034, 6.24, 5.792], [1.009, 9.248, 9.918], [8.871, 2.35, 12.37], [4.219, 4.968, 6.288], [5.974, 5.348, 12.164], [3.622, 1.763, 9.144], [7.918, 5.628, 10.288], [9.268, 6.605, 12.806], [7.697, 0.242, 5.813], [2.98, 2.133, 11.88], [8.454, 5.959, 6.168], [7.162, 0.909, 11.229], [1.479, 5.068, 16.433], [2.274, 5.026, 11.814], [3.634, 6.554, 8.15], [2.22, 6.694, 5.986], [6.955, 3.359, 10.663], [1.938, 1.7, 6.901], [7.77, 4.581, 5.578], [6.352, 8.117, 6.072], [4.83, 7.526, 5.928], [2.756, 5.266, 10.294], [5.866, 0.092, 10.712], [9.892, 10.296, 12.914], [3.028, 2.708, 6.199], [8.911, 8.866, 9.008], [9.128, 5.696, 9.218], [8.655, 2.882, 7.096], [9.067, 2.094, 9.614], [3.178, 8.311, 16.26], [4.52, 2.31, 12.361], [2.583, 2.044, 10.328], [8.062, 2.202, 10.909], [7.491, 9.409, 8.456], [9.236, 10.458, 5.369], [0.541, 7.594, 7.887], [9.363, 1.198, 13.553], [6.641, 9.567, 5.34], [3.904, 3.24, 8.548], [10.012, 4.357, 8.918], [6.54, 9.514, 9.745], [6.643, 8.289, 7.655], [3.942, 6.256, 9.704], [6.517, 4.925, 10.708], [3.294, 8.67, 13.604], [7.672, 0.173, 7.447], [2.489, 0.73, 12.492], [0.144, 10.117, 7.654], [0.609, 8.67, 5.485], [5.844, 3.1, 6.784], [0.024, 8.908, 8.735], [0.727, 7.261, 6.286], [7.322, 1.73, 5.261], [10.418, 6.709, 11.671], [0.777, 8.532, 14.976], [3.964, 7.56, 10.69], [1.306, 0.767, 5.729], [0.179, 10.134, 6.024], [2.387, 8.912, 14.99], [0.671, 2.4, 7.702], [0.668, 5.275, 11.96], [3.73, 6.478, 6.553], [7.495, 7.1, 5.526], [4.884, 0.97, 9.748], [7.357, 3.101, 6.167], [8.004, 4.912, 18.939], [5.544, 3.527, 17.4], [8.031, 6.808, 22.906], [1.396, 3.262, 19.247], [0.811, 4.964, 14.991], [9.179, 1.558, 23.334], [5.915, 8.782, 15.902], [9.506, 3.31, 21.521], [7.934, 1.796, 19.066], [0.693, 8.509, 19.366], [3.929, 5.055, 23.331], [1.532, 3.306, 21.328], [1.492, 8.558, 23.286], [7.04, 0.057, 19.222], [7.007, 6.918, 15.316], [9.181, 8.556, 23.334], [6.834, 3.399, 19.146], [6.78, 3.31, 21.321], [9.891, 8.747, 17.353], [4.377, 5.281, 17.921], [4.629, 8.569, 17.606], [8.032, 3.308, 22.907], [3.935, 8.562, 23.33], [6.739, 8.56, 23.275], [5.371, 8.56, 21.801], [2.838, 4.73, 19.091], [10.623, 8.559, 21.812], [3.934, 1.559, 23.33], [5.35, 6.224, 14.565], [4.251, 3.308, 21.513], [8.709, 7.686, 18.557], [8.231, 0.63, 14.575], [3.123, 5.104, 16.346], [4.255, 6.809, 21.521], [8.15, 5.363, 15.081], [5.371, 1.56, 21.8], [8.034, -0.193, 22.907], [1.49, 1.56, 23.289], [10.622, 1.559, 21.813], [2.784, 3.307, 22.911], [1.501, -0.019, 19.194], [5.693, 0.057, 17.722], [9.504, 6.812, 21.516], [6.734, 5.059, 23.278], [2.784, 6.808, 22.912], [6.781, 6.807, 21.319], [1.533, 6.811, 21.327], [5.531, 5.08, 19.679], [4.254, -0.189, 21.514], [2.717, 1.675, 19.507], [8.326, 10.094, 17.646], [2.789, -0.192, 22.912], [10.374, 2.167, 14.384], [7.116, -0.164, 16.006], [3.497, 1.662, 17.175], [3.397, 9.846, 18.705], [5.47, 1.523, 19.702], [1.487, 5.063, 23.279], [5.798, 1.252, 15.396], [9.177, 5.061, 23.33], [5.368, 5.058, 21.803], [7.151, 6.696, 19.182], [6.738, 1.561, 23.274], [8.765, 8.419, 15.688], [10.907, 5.033, 19.746], [9.528, 8.499, 13.74], [5.969, 8.565, 19.507], [9.507, -0.192, 21.521], [1.533, -0.193, 21.332], [6.782, -0.192, 21.321], [1.662, 6.572, 19.194], [10.618, 5.062, 21.806], [9.637, 4.493, 13.865], [1.126, 3.607, 17.212], [0.698, 7.994, 12.249], [10.094, 6.716, 10.086], [4.335, 0.536, 13.806], [5.972, 6.678, 17.447], [3.566, 7.079, 18.589], [2.552, 0.03, 15.086], [0.94, 6.357, 17.324], [3.682, 2.707, 14.885], [7.288, 8.055, 13.641], [4.51, 4.373, 13.693], [1.624, 1.787, 15.827], [5.15, 7.499, 12.724], [10.753, 1.571, 19.698], [2.409, 9.193, 11.46], [4.126, 0.982, 18.648], [0.636, -0.085, 17.373], [2.303, 3.512, 12.408], [4.75, 2.375, 16.253]]}, "notes_on_the_results": {"known_limit": "Where our DFT code holds a lanthanide's 4f shell in the core, it uses pslibrary's PAW files with an added f projector. That projector was set by agreement with VASP, so a repeat in VASP isn't wholly independent. "}, "run_times": ["melt and quench of 2 cells with the learned potential PET-MAD, 64 runs (164 atoms): 2,226 to 5,604 s each on 4 vCPUs (AMD EPYC, Intel Xeon).", "r²SCAN relaxation in our DFT code, 128 runs (164 atoms): 126 to 999 s each on 16 vCPUs (AMD EPYC, Intel Xeon).", "HSE06 single point in our DFT code, 4 runs (164 atoms): 630 to 1,630 s each on 16 vCPUs (AMD EPYC, Intel Xeon)."]}